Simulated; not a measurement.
{"formula": "Cr2SnTeO8", "space_group": "Cmmm", "property": "electronic permittivity and Born charges", "method": {"name": "HSE06 perturbation theory, with the ions held, on the structure from r²SCAN+U (U = 1 eV on Cr), in its magnetic order and averaged over that order's domains", "program": "dft", "known_error": "In our tests of HSE06 on 15 magnetic insulators, beside four in which it gave no value or didn't finish, the electronic permittivity was typically 6% from the measured one, and no crystal's mean error was much over 10%, except in two compounds of Eu, whose values were 20 and 51% too high."}, "notes": ["The indices and the reflectance, at normal incidence, hold well below the gap and above the vibrations, and the polarisability is by Clausius and Mossotti's relation. A single permittivity is a mean over directions, and the single index and the reflectance follow from the mean electronic permittivity. The principal indices are listed lowest first, and the birefringence is their spread.", "Tensors have x along a and y in the plane of a and b, and a Born tensor is that of the atom at its site's listed position, with a row for each direction of the field. An element's sites are numbered in the structure's order.", "The structure's stability wasn't tested in HSE06.", "The values leave out spin–orbit coupling.", "The remaining notes are on the crystal's structure and ground state.", "In our tests on oxides, the gap in r²SCAN with a U missed measured ones by 0.5 eV on average, and was about as often too wide as too narrow.", "r²SCAN+U can choose the wrong magnetic order, or give one to a crystal that really has none."], "caution": "Some of these results are doubtful; see the notes after them.", "values": {"electronic_permittivity": 4.4, "refractive_index": 2.1, "principal_refractive_indices": [2.009, 2.096, 2.185], "birefringence": 0.176, "reflectance_below_the_gap": 0.126, "electronic_polarisability_Å3_per_formula_unit": 16.5, "electronic_permittivity_tensor": [[4.39, 0, 0], [0, 4.04, 0], [0, 0, 4.77]], "born_charges_e": [{"site": "Cr", "mean": 3.44, "tensor": [[2.72, 0, 0], [0, 3.69, 0], [0, 0, 3.91]]}, {"site": "Sn", "mean": 4.4, "tensor": [[4.72, 0, 0], [0, 3.48, 0], [0, 0, 4.99]]}, {"site": "Te", "mean": 5.59, "tensor": [[6.03, 0, 0], [0, 4.99, 0], [0, 0, 5.76]]}, {"site": "O1", "mean": -2.12, "tensor": [[-2.62, 0, 0], [0, -1.16, 0], [0, 0, -2.56]]}, {"site": "O2", "mean": -2.09, "tensor": [[-2.9, 0, 0], [0, -1.13, 0], [0, 0, -2.23]]}, {"site": "O3", "mean": -2.12, "tensor": [[-1.28, 0, 0], [0, -2.82, -0.22], [0, -0.25, -2.25]]}]}, "structure": {"cell": {"a": 6.409, "b": 6.563, "c": 6.199}, "sites": [["Cr", "4k", 0, 0, 0.2492], ["Sn", "2b", 0.5, 0, 0], ["Te", "2c", 0.5, 0, 0.5], ["O", "4g", 0.1885, 0, 0], ["O", "4h", 0.2008, 0, 0.5], ["O", "8n", 0, 0.3051, 0.2651]], "relaxed_in": "r²SCAN+U (U = 1 eV on Cr)", "starting_structure": "a calculated one from the Alexandria database"}, "ground_state": {"method": "r²SCAN+U", "program": "dft", "energy_above_hull_meV_per_atom": 44, "magnetic_order": "antiferromagnetic"}, "notes_on_the_results": {"notes": ["Where the gap without exact exchange is narrow or closed, as it is here, HSE06's electronic permittivity can be far off."]}, "run_times": {"this_property": ["HSE06 single point (24 atoms, 32 k-points, spin-polarised): 39 s on 16 vCPUs (AMD EPYC).", "HSE06 DFPT permittivity and Born charges with their ground state (24 atoms, 32 k-points, further k-points of its own for the field's response, spin-polarised): 5.7 min on 32 vCPUs (AMD EPYC).", "Together these used 3.2 vCPU-hours."]}}